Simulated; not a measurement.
{"material": "amorphous Sc₂O₃", "defect": "Nb in place of Sc", "method": "These results are calculated by density functional theory, in the hybrid HSE06 unless a key names another functional. The film is modelled by 6 periodic cells, with no surface, which were chosen from 11 for a low energy and a wide gap. First the learned potential PET-MAD-S 1.6 quenched them from the melt at about 300 K/ps, with springs to keep hot anions from pairing. r²SCAN then aged each by keeping whichever of over 100 local disturbances lowered it, and r²SCAN+rVV10 relaxed it to zero stress. Plain r²SCAN then relaxed its atoms once more. Each site is a random Sc atom of a cell. The film only relaxes about the defect, and isn't melted or annealed with it, so an impurity that was there during growth may be bonded otherwise. Our plane-wave PAW DFT code relaxed each charge at fixed volume and spin, first in r²SCAN (500 eV) from distorted starts and from the neighbouring charges' structures, and then in HSE06 (450 eV) from the best of those, at Γ. Spin–orbit coupling and zero-point motion are left out. Charged cells have Kumagai and Oba's correction, and vertical levels that of Gake et al., both in our own code, with the film's dielectric constants from perturbation theory in r²SCAN, at Γ in one to three of its cells.", "known_error": "In our tests, mostly on vacancies, H and main-group guests in oxides and nitrides, a site's thermodynamic level in HSE06 moved by 0.05 eV in VASP at the same structures (root mean square), by 0.2 in a cell four times as large, and by 0.2 with 60% more starts, which moved a mean of six sites by 0.1. Most hardly moved, and a few by 1 eV or more. Those starts moved HSE06's vertical levels by 0.4 eV, and formation energies in both HSE06 and r²SCAN by 0.2, apart from two sites in Si₃N₄. Where we compared them, HSE06's gaps of such cells lay from about 1.5 eV under measured ones (SiO₂ and AlN) to about 1 over (Nb₂O₅), so whether a level near an edge is in a real film's gap isn't settled.", "check_against_measurements": "In HSE06, eleven vertical levels in amorphous oxides were 0.9 eV from measured absorption, photoemission and detrapping energies (root mean square), which misses our bar of 0.6, though an absorption also has the attraction that these leave out. The error in a change was 1.2 eV, against 2.1 for predicting none. HSE06's thermodynamic levels in two silicate glasses failed against redox potentials in melts: under 80% of pairs were in order, and changes were worse than predicting none. A melt compensates each charge and these cells don't, and the errors follow the defect's charge, by about 1 eV for each unit.", "definitions": "A level is the Fermi level at which two relaxed charges are equal in energy, whatever barrier lies between them. A vertical level keeps the atoms of its first charge, and has no attraction between electron and hole. Each method's edges are its own highest filled and lowest empty levels of the same cell with nothing added. They can be tail states, and they and the film's own traps can lie on the miscoordinated atoms that a fast quench leaves. U is the level at which a charge gains an electron less that at which it loses one. It is given only at sites where every carrier is on or beside the defect, and the spin on the Nb changes in both steps with no bond between anions made or broken, so its mean needn't be the difference of the mean levels. A carrier counts as spread if under about half of it lies in a sphere of 15 atoms' volume. So small a cell can't hold a shallow, hydrogen-like state. A state with no unpaired electron is spin-restricted. Each method has its own state of each charge, which is the lowest that it found, except that one with a spread carrier has to be 0.7 eV lower to count, and one with a carrier trapped elsewhere 0.5 eV. Charges that weren't tried can be lower, as the film itself can trap further carriers. A bond is any contact within 0.45 Å of the covalent radii's sum that no third atom bridges at over 80°. Formation energies have the Fermi level at the method's own valence edge, and exchange atoms with bcc Nb and hcp Sc. They leave out what the glass itself gained, where undoing the defect shows a gain. If the Nb held all the change, its formal valence would be the charge plus 3. An atom's spin or share is that in its Voronoi cell.", "charges_tried": ["+2", "+1", "0", "−1"], "site": "5 of 6", "place_angstrom": [2.46, 0.13, 4.19], "bonds_of_the_Sc_that_was_there_in_r2scan": "O at 2.03, O at 2.04, O at 2.06, O at 2.06, O at 2.20, O at 2.63 Å", "the_host_cells_atoms_by_number_of_bonds_in_r2scan": {"O": {"3": 8, "4": 53, "5": 2}, "Sc": {"5": 11, "6": 26, "7": 5}}, "structure_before_relaxing_made_from_the_r2scan_host": {"lattice_angstrom": [[10.518, -0.123, 0.108], [-0.118, 10.982, 0.083], [0.105, 0.084, 10.846]], "positions_angstrom": {"O1": [6.5, -0.03, 3.46], "O2": [6.84, 2.67, 5.05], "O3": [3.23, 4.29, 2.77], "O4": [3.95, -0.95, 3.33], "O5": [5.04, 7.86, 0.3], "O6": [5.99, 0.11, 6.39], "O7": [1.18, 1.28, 5.27], "O8": [9.23, 2.09, 10.16], "O9": [8.89, 8.97, 6.63], "O10": [5.4, 5.91, -1.46], "O11": [10.9, 10.58, 10.19], "O12": [6.25, -0.32, 0.74], "O13": [9.0, -0.37, 1.39], "O14": [6.27, 8.39, 5.98], "O15": [8.16, 3.49, 7.5], "O16": [5.26, 9.25, 8.31], "O17": [3.16, 1.71, 8.37], "O18": [5.86, 2.42, 2.44], "O19": [6.55, 3.13, 10.33], "O20": [8.63, 0.66, 7.03], "O21": [10.67, 5.75, 2.15], "O22": [0.53, 10.8, 7.45], "O23": [5.48, 3.18, 7.77], "O24": [0.5, 2.74, 8.07], "O25": [7.52, 6.22, 3.82], "O26": [0.6, 2.98, 2.21], "O27": [2.74, 4.35, 7.74], "O28": [1.46, 2.12, 10.8], "O29": [7.48, 7.95, 8.78], "O30": [11.72, 0.1, 1.99], "O31": [9.42, 0.78, 4.06], "O32": [5.35, 4.83, 4.64], "O33": [3.49, 9.95, 0.95], "O34": [5.79, 8.33, 3.07], "O35": [3.35, 1.62, 3.09], "O36": [3.02, 10.1, 9.26], "O37": [5.55, 5.5, 1.45], "O38": [8.7, 8.67, 3.5], "O39": [9.23, 3.96, 4.58], "O40": [8.34, 5.58, 9.3], "O41": [8.46, 2.61, 1.83], "O42": [0.13, 5.57, 7.64], "O43": [3.38, 10.1, 5.92], "O44": [1.27, 3.91, 5.24], "O45": [11.55, 6.57, 4.77], "O46": [8.19, 5.34, 1.13], "O47": [3.52, 7.18, 3.81], "O48": [-0.1, 8.02, 9.47], "O49": [8.73, 6.26, 6.18], "O50": [6.28, 5.56, 6.9], "O51": [2.6, 6.85, 1.38], "O52": [7.87, 8.06, 0.92], "O53": [2.52, 6.78, 9.68], "O54": [5.7, 11.73, 9.17], "O55": [8.25, 10.55, 9.48], "O56": [1.39, 8.05, 7.1], "O57": [3.48, 4.03, 10.62], "O58": [3.83, 2.79, 5.69], "O59": [3.76, 6.68, 6.73], "O60": [0.93, 9.63, 4.45], "O61": [-0.04, 8.36, 1.3], "O62": [3.76, 12.43, 0.53], "O63": [0.44, 4.79, 10.35], "Sc64": [4.93, 9.73, 10.27], "Sc65": [2.27, 8.16, 5.33], "Sc66": [4.77, 0.51, 2.03], "Sc67": [1.0, 6.9, 11.03], "Sc68": [4.08, 6.03, 10.86], "Sc69": [-0.15, 9.83, 2.69], "Sc70": [1.27, 9.39, 8.56], "Sc71": [10.0, 0.84, 8.66], "Sc72": [1.88, 3.52, 9.44], "Sc73": [7.03, 6.83, 10.56], "Sc74": [2.06, 2.59, 6.62], "Sc75": [2.07, 5.88, 3.12], "Sc76": [4.53, 3.13, 3.89], "Sc77": [4.14, 10.96, 7.67], "Sc78": [3.9, 8.4, 2.1], "Sc79": [8.91, 6.89, 2.31], "Sc80": [9.2, 7.08, 8.05], "Sc81": [5.51, 6.31, 3.33], "Sc82": [9.27, 9.21, -0.13], "Sc83": [2.1, 6.3, 7.84], "Sc84": [7.44, 4.71, 5.33], "Sc85": [7.19, 9.55, 2.24], "Sc86": [7.39, 1.07, 10.39], "Sc87": [6.74, 4.52, 8.58], "Sc88": [9.63, 4.0, 8.81], "Sc89": [10.09, -0.31, 5.8], "Sc90": [7.99, 7.82, 5.19], "Sc91": [4.67, 2.43, 9.55], "Sc92": [5.48, 7.33, 7.62], "Sc93": [4.44, 4.57, 6.56], "Sc94": [2.24, 11.23, 10.89], "Sc95": [7.3, 9.84, 7.71], "Sc96": [10.63, 2.53, 4.25], "Sc97": [6.94, 1.9, 6.86], "Sc98": [2.62, 2.8, 1.51], "Sc99": [7.62, 1.66, 3.51], "Sc100": [6.74, 3.82, 1.28], "Sc101": [9.84, 4.16, 1.33], "Sc102": [5.27, 9.84, 4.9], "Sc103": [-0.06, 5.33, 5.59], "Sc104": [-0.33, 1.41, 0.99], "Nb105": [2.46, 0.13, 4.19]}}, "gap_in_hse06_ev": 5.32, "gap_in_r2scan_ev": 4.04, "levels": [{"charges": "+2/+1", "above_valence_edge_in_hse06_ev": 3.63, "below_conduction_edge_in_hse06_ev": 1.69, "above_valence_edge_in_r2scan_ev": 2.92}, {"charges": "+1/0", "above_valence_edge_in_hse06_ev": 4.13, "below_conduction_edge_in_hse06_ev": 1.19, "above_valence_edge_in_r2scan_ev": 3.29}, {"charges": "0/−1", "above_valence_edge_in_hse06_ev": 4.52, "below_conduction_edge_in_hse06_ev": 0.8, "above_valence_edge_in_r2scan_ev": 3.66}], "vertical_levels": [{"from_charge": "+2", "to_charge": "+1", "above_valence_edge_in_hse06_ev": 4.7, "below_conduction_edge_in_hse06_ev": 0.62}, {"from_charge": "+1", "to_charge": "+2", "above_valence_edge_in_hse06_ev": 2.42, "below_conduction_edge_in_hse06_ev": 2.9}, {"from_charge": "+1", "to_charge": "0", "above_valence_edge_in_hse06_ev": 5.27, "below_conduction_edge_in_hse06_ev": 0.06}, {"from_charge": "0", "to_charge": "+1", "above_valence_edge_in_hse06_ev": 2.76, "below_conduction_edge_in_hse06_ev": 2.56}], "u_by_charge_in_hse06_ev": {"+1": 0.5, "0": 0.39}, "states_in_hse06": [{"charge": "+2", "unpaired_electrons": 0, "lowest_of_the_charges_tried_at_fermi_levels": "below 3.63 eV", "formation_energy_in_r2scan_ev": -2.18, "correction_included_in_hse06_ev": 0.44, "bonds_of_the_added_Nb": "O at 1.87, O at 1.91, O at 1.95, O at 1.97, O at 2.02, O at 2.40 Å", "unpaired_electrons_tried_in_either_method": [0], "starts": {"HSE06": 2, "r²SCAN": 7}, "largest_force_ev_per_angstrom": 0.035, "relaxed_positions_of_atoms_that_moved_over_0.15_angstrom": {"O7": [1.46, 1.12, 5.16], "O15": [8.19, 3.37, 7.68], "O17": [3.21, 1.49, 8.49], "O21": [10.66, 5.88, 2.33], "O24": [0.57, 2.75, 8.32], "O30": [11.79, 0.12, 2.45], "O31": [9.37, 0.81, 4.26], "O33": [3.46, 10.04, 0.81], "O36": [3.05, 9.93, 9.11], "O39": [9.28, 4.03, 4.34], "O43": [3.43, 10.01, 5.81], "O44": [0.95, 3.58, 5.62], "O45": [11.85, 6.28, 5.04], "O53": [2.33, 6.26, 9.7], "O60": [1.06, 9.48, 4.36], "O63": [0.27, 4.75, 10.65], "Sc65": [2.49, 8.03, 5.44], "Sc72": [1.83, 3.86, 9.61], "Sc74": [2.09, 2.5, 6.83], "Sc78": [3.86, 8.45, 1.96], "Sc88": [9.59, 3.94, 9.01], "Sc94": [2.43, 11.42, 10.43], "Sc101": [9.77, 4.2, 1.76], "Nb105": [2.34, 0.04, 3.91]}}, {"charge": "+1", "unpaired_electrons": 1, "carriers": "on or beside the defect", "lowest_of_the_charges_tried_at_fermi_levels": "above 3.63 eV and below 4.13 eV", "formation_energy_in_r2scan_ev": 0.74, "correction_included_in_hse06_ev": 0.16, "bonds_of_the_added_Nb": "O at 1.91, O at 1.98, O at 2.03, O at 2.07, O at 2.07, O at 2.53 Å", "atoms_with_most_spin": [{"atom": "Nb105", "spin": 0.73}], "other_minima": [{"uncorrected_energy_over_this_in_hse06_ev": 0.16, "unpaired_electrons": 1}], "unpaired_electrons_tried_in_either_method": [1], "starts": {"HSE06": 2, "r²SCAN": 10}, "largest_force_ev_per_angstrom": 0.029, "relaxed_positions_of_atoms_that_moved_over_0.15_angstrom": {"O7": [1.31, 1.16, 5.18], "O17": [3.12, 1.64, 8.59], "O30": [11.7, 0.16, 2.35], "O31": [9.34, 0.83, 4.23], "O36": [3.07, 10.01, 9.13], "O44": [1.09, 3.73, 5.42], "O45": [11.68, 6.42, 4.87], "Sc94": [2.43, 11.4, 10.51], "Nb105": [2.29, 0.1, 3.93]}}, {"charge": "0", "unpaired_electrons": 2, "carriers": "on or beside the defect", "lowest_of_the_charges_tried_at_fermi_levels": "above 4.13 eV and below 4.52 eV", "formation_energy_in_r2scan_ev": 4.03, "bonds_of_the_added_Nb": "O at 2.01, O at 2.01, O at 2.10, O at 2.11, O at 2.16 Å", "atoms_with_most_spin": [{"atom": "Nb105", "spin": 1.34}, {"atom": "O43", "spin": 0.1, "from_the_added_atom_angstrom": 2.2, "bonds": "Sc at 2.11, Nb at 2.16, Sc at 2.17, Sc at 2.17 Å"}], "other_minima": [{"uncorrected_energy_over_this_in_hse06_ev": 0.06, "unpaired_electrons": 2}, {"uncorrected_energy_over_this_in_hse06_ev": 0.3, "unpaired_electrons": 0}], "unpaired_electrons_tried_in_either_method": [0, 2], "starts": {"HSE06": 5, "r²SCAN": 15}, "largest_force_ev_per_angstrom": 0.021, "relaxed_positions_of_atoms_that_moved_over_0.15_angstrom": {"O30": [11.66, 0.11, 1.81], "O43": [3.43, 9.88, 5.99], "O60": [1.08, 9.72, 4.46], "Nb105": [2.66, 0.25, 4.49]}}, {"charge": "−1", "unpaired_electrons": 1, "carriers": "on or beside the defect", "lowest_of_the_charges_tried_at_fermi_levels": "above 4.52 eV", "formation_energy_in_r2scan_ev": 7.7, "correction_included_in_hse06_ev": -0.02, "bonds_of_the_added_Nb": "O at 2.01, O at 2.03, O at 2.09, O at 2.16, O at 2.17, O at 2.46 Å", "atoms_with_most_spin": [{"atom": "Nb105", "spin": 0.89}, {"atom": "Sc78", "spin": -0.11, "from_the_added_atom_angstrom": 3.4, "bonds": "O at 2.03, O at 2.07, O at 2.11, O at 2.18, O at 2.23, O at 2.47 Å"}], "other_minima": [{"uncorrected_energy_over_this_in_hse06_ev": 0.11, "unpaired_electrons": 3, "carriers": "some trapped elsewhere in the film"}], "unpaired_electrons_tried_in_either_method": [1, 3], "starts": {"HSE06": 3, "r²SCAN": 13}, "largest_force_ev_per_angstrom": 0.017, "relaxed_positions_of_atoms_that_moved_over_0.15_angstrom": {"O4": [4.06, -0.76, 3.29], "O13": [9.12, -0.47, 1.47], "O17": [3.12, 1.64, 8.63], "O20": [8.6, 0.66, 7.2], "O30": [11.63, 0.2, 2.4], "O31": [9.29, 0.97, 4.33], "O36": [3.07, 10.0, 9.13], "O44": [1.18, 3.85, 5.36], "O59": [3.85, 6.56, 6.83], "O60": [0.6, 9.65, 4.73], "Sc65": [2.14, 8.27, 5.19], "Sc69": [0.0, 9.59, 2.75], "Sc78": [3.68, 8.54, 2.18], "Sc94": [2.44, 11.39, 10.5], "Nb105": [2.29, -0.04, 3.9]}}]}